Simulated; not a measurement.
{"formula": "SrLaAu", "space_group": "Cmcm", "property": "electric field gradients and quadrupole couplings", "method": {"name": "r²SCAN", "program": "dft", "known_error": "These runs use's own PAW data, which differ from the ground state's."}, "notes": ["The gradients are for atoms at rest. Vzz is the tensor's principal value of largest size. A coupling is the size of eQVzz/h, for the isotope's tabulated quadrupole moment Q (Stone, IAEA, INDC(NDS)-0833, 2021).", "Spin–orbit coupling is left out, which can move the gradients at and beside Au. In our tests it moved some heavy elements' by next to nothing, and Bi's in Bi₂Se₃ by over half."], "caution": "Some of these results are doubtful; see the notes after them.", "values": {"sites": {"Sr": {"Vzz_1e21_V_per_m2": 1.24, "asymmetry": 0.47, "isotope": "87Sr", "quadrupole_coupling_size_MHz": 9.17, "highest_NQR_line_MHz": 1.5}, "La": {"Vzz_1e21_V_per_m2": 12.0, "asymmetry": 0.98, "isotope": "139La", "quadrupole_coupling_size_MHz": 59.6, "highest_NQR_line_MHz": 11.4}, "Au": {"Vzz_1e21_V_per_m2": -15.3, "asymmetry": 0.42, "Vzz_axis": "along c", "isotope": "197Au", "quadrupole_coupling_size_MHz": 203, "highest_NQR_line_MHz": 104}}}, "structure": {"cell": {"a": 3.811, "b": 17.849, "c": 5.633}, "sites": [["Sr", "4c", 0, 0.0696, 0.25], ["La", "4c", 0, 0.7799, 0.25], ["Au", "4c", 0, 0.4151, 0.25]], "relaxed_in": "r²SCAN", "starting_structure": "a calculated one from the Alexandria database"}, "ground_state": {"method": "r²SCAN", "program": "dft", "energy_above_hull_meV_per_atom": 96, "magnetic_order": "none"}, "notes_on_the_results": {"notes": ["By Löwdin's projections in the DFT code, Au's d orbitals hold 9.65 electrons, and dxy + dx²−y² − (dxz + dyz)/2 − dz² is −0.03, with z along the axis of Vzz. These counts move charge from anions to cations, so they compare only between sites with like neighbours, and to about 0.03 electron. A positive imbalance makes Vzz more positive, but uneven p orbitals, which aren't counted, often outweigh it.", "The gradient at Au is less sure than the known error says. Those of linear gold(I) were 11 to 38% too small, and those of square-planar gold(III) up to 1.9 mm/s off, most of all where the measured one is near zero.", "At Sr and La, a coarser mesh of k-points may change the gradient by up to a quarter, or by 0.04 × 10²¹ V/m² where it is small.", "Where the asymmetry is near 1, Vzz's sign and axis say little."]}, "run_times": {"this_property": ["r²SCAN single point with electric field gradients (6 atoms, 2,304 k-points): 5.3 min on 4 vCPUs (Intel Xeon).", "r²SCAN single point with electric field gradients on a coarser k-mesh as a check (6 atoms, 960 k-points): 53 s on 4 vCPUs (Intel Xeon).", "r²SCAN single point (6 atoms, 450 k-points): 35 s on 4 vCPUs (Intel Xeon).", "Together these used 27 vCPU-minutes."]}}